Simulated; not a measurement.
{"formula": "CuTiPSe5", "space_group": "P-1", "property": "point defect", "of": {"defect": "N on Se's site", "site": ["Se", "2i", 0.0616, 0.2289, 0.529]}, "method": {"name": "r²SCAN+rVV10 supercell at one k-point, searched from several starting structures in PBEsol, corrected for its size, and set against HSE06's band edges", "program": "VASP 6.6.1, with our DFT code for the band edges and the permittivity, and pydefect 0.10.1 for the correction", "known_error": "Twenty-four acceptors' levels were 0.26 eV from measured ones on average, and mostly too deep; formation energies were 0.5 eV off for Schottky and Frenkel pairs, nearly all in halides, and a like calculation of neutral oxygen vacancies was 0.8 eV off."}, "notes": ["N₂ is taken as no richer than at 1000 K and 1 bar, and all else is at 0 K.", "Only the nearest neighbours are listed, so longer bonds may be left out.", "The remaining notes are on the crystal's structure and ground state.", "r²SCAN+rVV10 puts Cu's and Ag's filled d levels too high, so such a compound's gap is typically 0.6 to 1.1 eV too narrow, and can close."], "caution": "Some of these results are doubtful; see the notes after them.", "structure": {"cell": {"a": 7.29, "b": 7.202, "c": 15.276, "alpha": 78.32, "beta": 89.96, "gamma": 76.75}, "sites": [["Cu", "2i", 0.0355, 0.3471, 0.3714], ["Cu", "2i", 0.447, 0.732, 0.8628], ["Ti", "2i", 0.2256, 0.4997, 0.4998], ["Ti", "2i", 0.2727, 0.5028, 0.9999], ["P", "2i", 0.0649, 0.2148, 0.1554], ["P", "2i", 0.4636, 0.6578, 0.6478], ["Se", "2i", 0.0088, 0.4596, 0.8848], ["Se", "2i", 0.0616, 0.2289, 0.529], ["Se", "2i", 0.0925, 0.0806, 0.2943], ["Se", "2i", 0.1534, 0.8667, 0.9257], ["Se", "2i", 0.2516, 0.5549, 0.3283], ["Se", "2i", 0.275, 0.4438, 0.6717], ["Se", "2i", 0.3191, 0.1395, 0.0716], ["Se", "2i", 0.4122, 0.8996, 0.7113], ["Se", "2i", 0.4393, 0.7597, 0.4997], ["Se", "2i", 0.4754, 0.612, 0.1003]], "relaxed_in": "r²SCAN+rVV10", "starting_structure": "a guess, made by putting other elements into another crystal's structure, and relaxing or resizing it with learned potentials"}, "values": {"host_band_gap_eV": 0.93, "stable_charges": [0, -1], "further_charges_may_be_stable": true, "transition_levels": [{"charges": "0/-1", "above_valence_band_eV": null, "below_conduction_band_eV": null}], "formation_energy_with_fermi_level_at_valence_band_top_eV": {"0": null, "-1": 2.15}, "formation_energy_with_fermi_level_in_mid_gap_eV": 1.68, "growth_for_these_energies": {"favours_the_defect": "most", "chemical_potentials_from_elements_at_0_K_eV": {"N": -1.03, "Se": -0.15}, "in_equilibrium_with": ["N₂ gas at 1000 K and 1 bar", "solid TiSe₂ from the Materials Project", "solid CuP₂Se from OQMD", "solid Cu₃PSe₄ from the Materials Project"]}}, "ground_state": {"method": "r²SCAN+rVV10", "program": "our DFT code", "energy_above_hull_meV_per_atom": 0, "magnetic_order": "none"}, "notes_on_the_results": {"notes": ["Charges from +1 to −1 were calculated, in a supercell of 96 atoms whose images lie 11.4 Å apart. There, at one mean-value k-point, away from Γ, VASP relaxed eleven defect structures with PBEsol, and then, with r²SCAN+rVV10, the best at each charge that the defect held. A relaxation stops, often at its first step in the second functional, once it is predicted to gain under 4 meV more in the first or 8 meV in the second, and that gain is counted. One that runs out of steps may have up to 50 meV left. The size correction (after Kumagai and Oba) uses a static permittivity of 6.7 to 19.0 by axis, from our DFT code's perturbation theory with r²SCAN. That functional gives this crystal a direct gap of only 0.40 eV, so the permittivity is a rough one, from a coarse k-mesh that avoids the points of high symmetry. Of three sites it is on the one that is lowest at a charge of −1, by 0.01 and 0.75 eV in PBEsol. Its other charges were started only there, and on another site its levels may differ. Of the ten sites that Se has, only three were calculated.", "Aligned by the mean electrostatic potential, HSE06's valence-band top lies 0.24 eV below r²SCAN+rVV10's, and its conduction-band bottom 0.32 eV above r²SCAN+rVV10's, whose gap is 0.37 eV with the supercell's settings. Unless it is said below, a deep level stays put while those edges move, so its depth changes by that edge's shift.", "The level (0/−1) isn't settled: at a charge of 0, not every starting structure settled in the search for a distortion that traps its hole. Whatever that state's energy, the charges +1 and −1 cross 0.11 eV above the valence-band top and 0.82 eV below the conduction-band bottom, so the acceptor level is at least that deep.", "At a charge of −1, it has 2 Ti at 1.83 Å and 1 Cu at 2.03 Å, where Se had 1 Cu at 2.38 Å and 2 Ti at 2.48 Å, and lies 0.7 Å off the site. At a charge of +1, it has 2 Ti at 1.83 Å and 1 Cu at 2.03 Å, where Se had 1 Cu at 2.38 Å and 2 Ti at 2.48 Å, and lies 0.8 Å off the site, and 2 Se atoms have moved 0.6 to 0.7 Å off their sites, and two Se have formed a bond of 2.67 Å.", "These further numbers aren't settled. At a charge of 0 the search for a trapped hole found one that is bound by 0.27 eV, but only 24% of it lies on its leading atom. The distortion that traps the hole costs 0.17 eV, so that its light would peak at 0.49 eV. With a calculated band mass of 1.3 free-electron masses, a hydrogen-like model would bind the hole at a charge of 0 by roughly 0.14 eV.", "Whether a charge more positive than 0 is stable isn't known, since that turns on an energy that this method can't give.", "These numbers aren't settled, and are only for information. With the Fermi level at the valence-band top, the formation energy came out at 1.92 eV at a charge of +1 and 2.01 eV or less at 0. A bound isn't a run's energy, but that of the next charge with a weakly bound carrier added."]}, "run_times": {"this_property": ["Our DFT code, r²SCAN single point, 2 runs (32 atoms): 12 s (16 k-points) and 31 s (60 k-points) on 16 vCPUs (AMD EPYC).", "Our DFT code, r²SCAN single point with band energies, 3 runs (32 atoms): from 21 s (24 k-points, bands at 4 k-points) to 87 s (36 k-points, bands at 134 k-points) on 16 vCPUs, summing to 2.4 min.", "Our DFT code, HSE06 single point with band energies (32 atoms, 12 k-points, bands at 2 k-points): 5.8 min on 32 vCPUs (Intel Xeon).", "Our DFT code, HSE06 single point (32 atoms, 12 k-points): 4.2 min on 32 vCPUs (Intel Xeon).", "Our DFT code, r²SCAN DFPT permittivity and Born charges with their ground state (32 atoms, 12 k-points): 32 min on 16 vCPUs (AMD EPYC).", "Our DFT code, r²SCAN DFPT Γ-point phonons with their ground state (32 atoms, 12 k-points): 2.6 min on 16 vCPUs (AMD EPYC).", "pydefect, finite-size charge corrections, 20 runs: 2 to 4 s each on 4 vCPUs, summing to 50 s.", "Its runs, timed or not, include those on the perfect crystal, and any on an element, but not those behind its hull of competing phases."]}}